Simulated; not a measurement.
{"formula": "TiAs2O7", "space_group": "C2/c", "property": "point defect", "of": {"defect": "O vacancy", "site": ["O", "8f", 0.2408, 0.0086, 0.9228]}, "method": {"name": "DD-RSH-CAM supercell at one k-point, with the atoms held where r²SCAN left them after a search in PBEsol, and corrected for its size", "program": "VASP 6.6.1, with our DFT code for the band gap and the permittivities, and pydefect 0.10.1 for the correction", "known_error": "Seven anion vacancies' levels were 0.2 eV from measured ones on average."}, "notes": ["VASP then ran DD-RSH-CAM on three of the defect's structures and on the perfect cell, with the atoms held. Those are the states that were stable in r²SCAN or might become so, and the hybrid hasn't tested any other charge. The valence-band top is the perfect cell's highest level, moved by r²SCAN's step from its k-point to the true top, and the gap of 6.4 eV is DD-RSH-CAM's by our DFT code. DD-RSH-CAM's share of exact exchange falls from 100% at short range to 25% at long range, which is the inverse of the crystal's electronic permittivity, and is half way between at 0.4 Å. Where a band edge is made of d levels whose shell isn't full, DD-RSH-CAM's gap can be far too wide: by 1 to 3 eV in the monoxides from MnO to NiO (Liu et al., 2020, J. Phys.: Condens. Matter 32, 015502). In our tests it is 0.7 eV too wide in TiO₂, whose shell is empty, and in LiCoO₂, whose cobalt has no moment, it is 6.5 eV where HSE06 gives 4.2.", "Only the nearest neighbours are listed, so longer bonds may be left out.", "The remaining notes are on the crystal's structure and ground state.", "In a wide-gap oxide of Ti, V, Nb, Ta, Mo or W, the gap in r²SCAN is typically 0 to 15% below the measured edge of absorption, by our tests."], "caution": "Some of these results are doubtful; see the notes after them.", "structure": {"cell": {"a": 6.903, "b": 7.973, "c": 9.459, "beta": 103.96}, "sites": [["Ti", "4a", 0, 0, 0], ["As", "8f", 0.1945, 0.3664, 0.1988], ["O", "4e", 0, 0.4716, 0.25], ["O", "8f", 0.1059, 0.1817, 0.13], ["O", "8f", 0.1296, 0.1607, 0.6466], ["O", "8f", 0.2408, 0.0086, 0.9228]], "relaxed_in": "r²SCAN", "starting_structure": "a measured one from the Crystallography Open Database"}, "values": {"host_band_gap_eV": 6.44, "stable_charges": [2, 0], "further_charges_may_be_stable": true, "transition_levels": [{"charges": "+2/0", "above_valence_band_eV": 3.52, "below_conduction_band_eV": 2.92}]}, "ground_state": {"method": "r²SCAN", "program": "our DFT code", "energy_above_hull_meV_per_atom": 0, "magnetic_order": "none"}, "notes_on_the_results": {"notes": ["Charges from +2 to 0 were calculated, in a supercell of 80 atoms whose images lie 10.3 Å apart. There, at one mean-value k-point, away from Γ, VASP relaxed ten defect structures with PBEsol, and then, with r²SCAN, the best at each charge that the defect held. A relaxation stops, often at its first step in the second functional, once it is predicted to gain under 4 meV more in the first or 8 meV in the second, and that gain is counted. One that runs out of steps may have up to 50 meV left. The size correction (after Kumagai and Oba) uses a static permittivity of 14 to 21 by axis. Of three sites it is on the one that is lowest at a charge of +2, by 0.21 and 0.45 eV in PBEsol. Its other charges were started only there, and on another site its levels may differ. Of the four sites that O has, only three were calculated.", "As the Fermi level rises through the gap, the defect's charge goes from +2 to 0. (+2/0) lies 3.52 eV above the valence-band top and 2.92 eV below the conduction-band bottom. It takes more than one electron at once (negative U), and there the charge +1 lies 0.89 eV higher. No negative state was found to be stable in the gap.", "Counting from the valence-band top, the study from r²SCAN's energies, in HSE06's gap of 4.6 eV, has (+2/0) at 2.22 eV. That puts (+2/0) 2.36 eV below HSE06's conduction-band bottom.", "At a charge of +2, one As atom nearby moves 1.4 Å away from the site, and then has 4 O at 1.67 to 1.84 Å. At a charge of 0, its nearest As (at first 1.66 Å away) moves about 0.3 Å inwards, and its nearest Ti (at first 1.97 Å away) moves about 0.3 Å outwards.", "At a charge of 0, DD-RSH-CAM leaves a force of 1.4 eV/Å, net of any in the perfect cell, on an atom, so that state might gain up to some tenths of an eV by relaxing.", "No run was made at a negative charge, since the search stops where PBEsol shows no level of the defect's own for more electrons, so such a state isn't ruled out.", "Another form of this crystal is 5 meV per atom lower, so this one may be unstable to a distortion that this supercell can't hold."]}, "run_times": {"this_property": ["Our DFT code, r²SCAN DFPT permittivity and Born charges with their ground state (20 atoms, 45 k-points, further k-points of its own for the field's response): 29 s on 16 vCPUs (AMD EPYC).", "Our DFT code, RPA@r²SCAN dielectric matrix at one q-point with its ground state (20 atoms, 3 k-points, 1,054 empty bands, 150 eV screening cutoff): 28 s on 16 vCPUs (AMD EPYC).", "Our DFT code, DD-RSH-CAM single point (20 atoms, 30 k-points): 60 s on 16 vCPUs (AMD EPYC).", "Our DFT code, DD-RSH-CAM's screened stand-in single point with band energies (20 atoms, 30 k-points, bands at 3 k-points): 96 s on 16 vCPUs (AMD EPYC).", "Our DFT code, r²SCAN single point (20 atoms, 45 k-points): 10 s on 4 vCPUs (AMD EPYC).", "Our DFT code, HSE06 single point with band energies (20 atoms, 30 k-points, bands at 3 k-points): 74 s on 16 vCPUs (AMD EPYC).", "Our DFT code, r²SCAN single point with band energies (20 atoms, 75 k-points, bands at 4 k-points): 29 s on 4 vCPUs (AMD EPYC).", "Our DFT code, r²SCAN DFPT Γ-point phonons, permittivity and Born charges with their ground state (20 atoms, 45 k-points, further k-points of its own for the field's response): 58 s on 16 vCPUs (AMD EPYC).", "pydefect, finite-size charge corrections, 10 runs: 2 to 3 s each on 4 vCPUs, summing to 24 s.", "Its runs, timed or not, include those on the perfect crystal, and the semilocal search for the defect's structures."]}}